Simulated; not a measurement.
{"formula": "ZrTiW", "space_group": "Imma", "property": "Bader charges", "method": {"name": "r²SCAN, with Bader's analysis of the density", "program": "our DFT code", "known_error": "In our tests on over 100 crystals, our DFT code's and VASP's mean charges of an element differed by 0.01 e in the median, and by about 0.3 e at most, in perchlorates, where our DFT code's match a calculation with all the electrons."}, "notes": ["A Bader charge is not an oxidation state: in a salt it's usually smaller, and in an alloy it also counts how the atoms share the space.", "Our own script averages the atoms' charges, and gives any maximum of the density on a bond between two like atoms of a non-metal or metalloid to those atoms.", "Electrons between the atoms, as in an electride, count as an atom's unless the density has a maximum there.", "The values leave out spin–orbit coupling."], "values": {"mean_charges_e": {"Zr": 1.09, "Ti": 0.69, "W": -1.78}, "mean_basin_volumes_Å3": {"Zr": 16.8, "Ti": 13.1, "W": 25.9}}, "structure": {"cell": {"a": 5.21, "b": 5.672, "c": 7.555}, "sites": [["Zr", "4e", 0, 0.25, 0.6233], ["Ti", "4a", 0, 0, 0], ["W", "4c", 0.25, 0.25, 0.25]], "relaxed_in": "r²SCAN", "starting_structure": "a calculated one from the Alexandria database"}, "ground_state": {"method": "r²SCAN", "program": "our DFT code", "energy_above_hull_meV_per_atom": 87, "magnetic_order": "none"}, "run_times": {"this_property": ["Our DFT code, r²SCAN single point with Bader charges (6 atoms, 800 k-points): 25 s on 4 vCPUs (AMD EPYC)."]}}